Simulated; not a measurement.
{"formula": "Mg2PtAl3", "space_group": "P6_3/mmc", "property": "optical response and colour of a metal", "method": {"name": "r²SCAN", "program": "dft", "known_error": "In our tests on 21 metals, its reflectance near 633 nm missed the measured one by 4 percentage points in the median, but by 19 to 28 in copper, TiN and AuAl₂, and in an earlier test by 38 in VN."}, "notes": ["The spectrum is that of independent particles, without local fields or spin–orbit coupling. The free electrons' damping isn't calculated, but taken as 0.1 eV. The transitions between bands are smeared by 0.1 eV, and their lifetimes, which would smooth peaks and dips, are left out.", "A reflectance is a flat surface's at normal incidence, and the colour is that of its mirror reflection in daylight. They and ε are means over polarisations. The film is free-standing and has that mean ε, and the sunlight is AM1.5G. The sphere is far smaller than the wavelength, and a value for a range is a mean over photon energy. The dip is the lowest clear local minimum from 390 to 750 nm, and its place is only rough.", "The lowest plasmon is taken as the first energy at which ε₁ rises through zero with an ε₂ under 2, or under 5 if that zero is sharp. The strongest peak of energy loss can lie far higher. Over 8 eV ε₁ often grazes zero, so the plasmon can be many eV wide, and another zero could have counted. Its energy hasn't been tested against measurement."], "values": {"unscreened_plasma_energy_of_free_electrons_eV": 5.23, "least_unscreened_plasma_energy_over_polarisations_eV": 4.9, "polarisation_of_plasmon_and_onset": "none, as they are those of the mean ε", "lowest_plasmon_eV": 16.52, "interband_onset_eV": null, "reflectance_percent": {"450 nm": 63, "550 nm": 64, "633 nm": 60, "650 nm": 58}, "permittivity_at_633_nm": {"ε1": 0.7, "ε2": 31}, "dip_in_reflectance": {"wavelength_nm": 690, "reflectance_percent": 57}, "interband_ε2": {"0.5 eV": 53, "0.75 eV": 39, "1 eV": 32, "1.25 eV": 31, "1.5 eV": 30, "2 eV": 31, "3 eV": 15, "5 eV": 5.8}, "colour_CIELAB": {"L*": 84, "a*": -2, "b*": 0, "C*": 2}, "sunlight_absorbed_by_an_opaque_piece_percent": 37, "daylight_through_a_10_nm_film_percent": 15, "width_of_hyperbolic_range_eV": 0.0, "absorption_of_a_small_sphere_in_water_um2_per_um3": {"400 to 700 nm": 11, "700 to 1350 nm": 4.8}, "mean_interband_ε2_from_800_to_2500_nm": 36}, "structure": {"cell": {"a": 5.271, "c": 8.432}, "sites": [["Mg", "4f", "1/3", "2/3", 0.0626], ["Pt", "2a", 0, 0, 0], ["Al", "6h", 0.8327, 0.6654, 0.25]], "relaxed_in": "r²SCAN", "starting_structure": "a calculated one from the Alexandria database"}, "ground_state": {"method": "r²SCAN", "program": "dft", "energy_above_hull_meV_per_atom": 0, "magnetic_order": "none"}, "notes_on_the_results": {"notes": ["The free electrons' plasma energy is 5.23 eV (5.4 across c and 4.9 along c). The mean ε₁ first rises through zero at 1.71 eV, but with an ε₂ of 26 that is too damped to count as a plasmon. The lowest zero that is sharp, or has little loss, is the plasmon at 16.52 eV.", "Up to 8 eV, the mean ε₂ of the transitions between bands has a local peak of 54 at 0.5 eV. It is already over 1 at 0.3 eV, the lowest energy that is looked at, so no onset is given. A clear window, in which it stays under 1 just above the plasmon, is looked for only where the plasmon lies under 5 eV.", "At 633 nm, by axis, ε is −3.7 + 36i across c and 9.5 + 22i along c. Depending on the polarisation, it reflects 64% across c and 51% along c, a contrast of 14 points by the unrounded values.", "The absorption of a small sphere of it in water has no strong, clear peak between 0.5 and 5 eV, but rises to 82 μm² per μm³ by 5 eV. The sphere's plasmon needs ε₁ near −3.5 and a small ε₂.", "From 1.12 eV to 2.36 eV, ε₁ is negative for one polarisation and positive for another, and that is the widest of several such stretches. But to count as hyperbolic it has to be larger in size than ε₂ in both, and no such range is 0.05 eV wide. Within that stretch it comes nearest at 2.09 eV, where ε is −11 + 32i across c and 9.3 + 26i along c."]}, "run_times": {"this_property": ["r²SCAN single point with independent-particle optics (12 atoms, 320 k-points, 71 empty bands): 23 min on 4 vCPUs (AMD EPYC)."]}}